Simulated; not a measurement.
{"formula": "Sr2PdCu3Ga4", "space_group": "P-4m2", "property": "Bader charges", "method": {"name": "r²SCAN, with Bader's analysis of the density", "program": "our DFT code", "known_error": "In our tests on over 100 crystals, our DFT code's and VASP's mean charges of an element differed by 0.01 e in the median, and by about 0.3 e at most, in perchlorates, where our DFT code's match a calculation with all the electrons."}, "notes": ["Sites are numbered by element in the order of the structure's list, and are given only where an element's atoms differ by 0.05 e or more.", "A Bader charge is not an oxidation state: in a salt it's usually smaller, and in an alloy it also counts how the atoms share the space.", "Our own script averages the atoms' charges, and gives any maximum of the density on a bond between two like atoms of a non-metal or metalloid to those atoms.", "Electrons between the atoms, as in an electride, count as an atom's unless the density has a maximum there."], "values": {"mean_charges_e": {"Sr": 1.38, "Pd": -0.82, "Cu": -0.5, "Ga": -0.11}, "charges_of_unlike_sites_e": {"Cu1": -0.33, "Cu2": -0.59, "Ga1": -0.14, "Ga2": -0.15, "Ga3": -0.08}, "mean_basin_volumes_Å3": {"Sr": 18.4, "Pd": 22.1, "Cu": 18.3, "Ga": 19.2}}, "structure": {"cell": {"a": 4.287, "c": 10.358}, "sites": [["Sr", "2g", 0, 0.5, 0.2513], ["Pd", "1a", 0, 0, 0], ["Cu", "1b", 0.5, 0.5, 0], ["Cu", "2g", 0, 0.5, 0.6285], ["Ga", "1c", 0.5, 0.5, 0.5], ["Ga", "1d", 0, 0, 0.5], ["Ga", "2g", 0, 0.5, 0.8756]], "relaxed_in": "r²SCAN", "starting_structure": "a calculated one from the Alexandria database"}, "ground_state": {"method": "r²SCAN", "program": "our DFT code", "energy_above_hull_meV_per_atom": 51, "magnetic_order": "none"}, "run_times": {"this_property": ["Our DFT code, r²SCAN single point with Bader charges (10 atoms, 486 k-points): 60 s on 4 vCPUs (AMD EPYC)."]}}